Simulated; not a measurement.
{"formula": "SrIr4SnP2", "space_group": "P4/mmm", "property": "Bader charges", "method": {"name": "r²SCAN, with Bader's analysis of the density", "program": "our DFT code", "known_error": "In our tests on over 100 crystals, our DFT code's and VASP's mean charges of an element differed by 0.01 e in the median, and by about 0.3 e at most, in perchlorates, where our DFT code's match a calculation with all the electrons."}, "notes": ["A Bader charge is not an oxidation state: in a salt it's usually smaller, and in an alloy it also counts how the atoms share the space.", "Our own script averages the atoms' charges, and gives any maximum of the density on a bond between two like atoms of a non-metal or metalloid to those atoms.", "Electrons between the atoms, as in an electride, count as an atom's unless the density has a maximum there.", "The values leave out spin–orbit coupling."], "structure": {"cell": {"a": 4.065, "c": 8.952}, "sites": [["Sr", "1a", 0, 0, 0], ["Ir", "4i", 0, 0.5, 0.2992], ["Sn", "1b", 0, 0, 0.5], ["P", "2h", 0.5, 0.5, 0.1837]], "relaxed_in": "r²SCAN", "starting_structure": "a calculated one from the Alexandria database"}, "values": {"mean_charges_e": {"Sr": 1.46, "Ir": -0.56, "Sn": 1.02, "P": -0.12}, "mean_basin_volumes_Å3": {"Sr": 17.7, "Ir": 20.3, "Sn": 15.4, "P": 16.8}}, "ground_state": {"method": "r²SCAN", "program": "our DFT code", "energy_above_hull_meV_per_atom": 60, "magnetic_order": "none"}, "run_times": {"this_property": ["Our DFT code, r²SCAN single point with Bader charges (8 atoms, 576 k-points): 25 s on 4 vCPUs (AMD EPYC)."]}}